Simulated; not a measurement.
{"formula": "TlSrUCl6", "space_group": "P-31c", "property": "refractive index and optical absorption", "method": {"name": "r²SCAN+U by independent particles, moved to HSE06's gap, without excitons, local fields, phonons or spin–orbit coupling", "program": "dft", "known_error": "We have no test on magnets, and in our tests on 54 other crystals with direct gaps over 1.2 eV, it missed the refractive index measured below the gap by 3% on average."}, "notes": ["In a magnet one shift for all transitions is crude, and those within an ion's own shell, which colour many such crystals, are missing. With Tl and uranium, spin–orbit coupling could lower the edge by anything from almost nothing to about 1.2 eV, and no value from this spectrum is corrected for that. If p, d or f levels of Tl and uranium form a band edge, spin–orbit coupling mixes them, which can brighten a weak or forbidden transition, though not one that parity forbids. r²SCAN+U misplaces the f levels of uranium, so the transitions from or to them are unreliable.", "Spin–orbit coupling, which is left out, splits a partly filled f shell, and may change the gap and this spectrum markedly.", "The onsets share the error of HSE06's gap. We have no test on such magnets, and in our tests on four magnetic dioxides of actinides HSE06 missed the measured gap by 0.3 eV on average.", "The remaining notes are on the crystal's structure and ground state.", "The ground state's moments on uranium are the spins alone, without the orbital moments that spin–orbit coupling brings. The real moments on uranium, and their order, may be quite different, or they may vanish.", "In our tests on UO₂, CeO₂ and CeF₃, the gap in r²SCAN+U was about 1 to 3 eV too narrow (against the measured gaps in Chen and Kaltsoyannis, J. Phys. Chem. C 126, 11426, 2022; Lukens et al., Chemical Science, 2023; and Itoh et al., Journal of Luminescence, 2009).", "With spin–orbit coupling a gap in r²SCAN+U is usually too narrow, so it needn't be nearer the real one than the gap without.", "r²SCAN+U can choose the wrong magnetic order, or give one to a crystal that really has none."], "caution": "The crystal's structure or ground state is in some doubt; see the notes after the results.", "structure": {"cell": {"a": 7.501, "c": 13.031}, "sites": [["Tl", "2b", 0, 0, 0], ["Sr", "2c", "1/3", "2/3", 0.25], ["U", "2d", "2/3", "1/3", 0.25], ["Cl", "12i", 0.0122, 0.3715, 0.6323]], "relaxed_in": "r²SCAN+U (U = 1 eV on uranium)", "starting_structure": "a calculated one from the Alexandria database"}, "values": {"refractive_index_at_long_wavelengths": 1.73, "electronic_permittivity": 2.99, "refractive_index_at_589_nm": 1.77, "refractive_index_at_589_nm_by_polarisation": {"across c": 1.79, "along c": 1.75}, "birefringence_at_long_wavelengths": 0.029, "birefringence_at_589_nm": 0.032, "abbe_number": 18, "onset_of_direct_absorption_at_1_per_μm_eV": 3.12, "onset_above_band_gap_eV": 0.01, "onset_of_direct_absorption_at_10_per_μm_eV": 3.46, "direct_absorption_at_589_nm_per_μm": 0, "efficiency_of_an_ideal_solar_cell_0.5_μm_thick_by_direct_absorption_percent": 3.2}, "ground_state": {"method": "r²SCAN+U", "program": "dft", "energy_above_hull_meV_per_atom": 63, "magnetic_order": "ferromagnetic", "kind_of_order_is_decided_in_this_method": false}, "notes_on_the_results": {"notes": ["Every transition is moved up by 0.64 eV, which makes the least direct gap 3.11 eV, as in HSE06. That is also its band gap.", "The transition across r²SCAN+U's least direct gap, at M, is weak: its Kane energy 2|p|²/m is 0.17 eV, as a mean over polarisations (0.15 across c and 0.22 along c). That is summed over the 6 transitions within about 0.03 eV of the lowest. The first transition at that point whose mean Kane energy is 1 eV or more lies 2.98 eV higher.", "The polarisations' onsets lie close together: their spread, from where one reaches 1 per μm to where all do, is 0.01 eV.", "Up to 10 eV, the mean ε₂, smoothed by 0.1 eV, has peaks of 0.90 at 3.5 eV, 2.5 at 6.5 eV, 4.6 at 7.3 eV and 2.6 at 9.2 eV.", "Sunlight (AM1.5G) offers 1.3 mA/cm² above the band gap of 3.11 eV, of which a film 500 nm thick on a mirror, with no reflection at its front, absorbs 1.3. With only the radiative loss of a perfect absorber with that gap, a film's efficiency would be 3.2%.", "The remaining notes are on the crystal's structure and ground state.", "The magnetic order is undecided, since the lowest states are too close to rank with confidence. The spins lie 7.5 Å or more apart and hardly couple, so they would be paramagnetic at all but the lowest temperatures.", "The gap depends on the order: in r²SCAN+U and on the same k-points, another state, with opposed spins and no net moment, has a gap that is 0.07 eV wider."]}, "run_times": {"this_property": ["HSE06 single point with band energies (18 atoms, 18 k-points, bands at 2 k-points, spin-polarised): 7.0 min on 16 vCPUs (Intel Xeon).", "HSE06 single point with band energies (18 atoms, 18 k-points, bands at 2 k-points, spin-polarised): 4.7 min on 32 vCPUs (Intel Xeon).", "PBEsol+U single point, 7 runs (18 atoms, 2×2×2 k-mesh, spin-polarised): 20 s to 7.6 min each on 4 vCPUs (Intel Xeon), summing to 29 min.", "PBEsol+U search for the lowest filling of the orbitals (18 atoms, 2×2×2 k-mesh, spin-polarised, light settings): 11 min on 4 vCPUs (Intel Xeon).", "r²SCAN+U single point with independent-particle optics, 2 runs (18 atoms, 75 k-points, spin-polarised): 89 s (1 k-point for the optics, 71 empty bands) and 21 min (142 empty bands, k·p interpolation between the k-points) on 16 vCPUs (Intel Xeon).", "Together these used 13 vCPU-hours."]}}